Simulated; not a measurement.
{"formula": "TiAu3Al2", "space_group": "P6_3/mmc", "property": "orbital make-up of the electronic states", "method": {"name": "r²SCAN, with Löwdin's projections of the states", "program": "our DFT code", "known_error": "In our tests on 61 crystals, our DFT code and VASP agreed within 0.05 eV on a centre and 1 point on a share nine times in ten, but another choice of orbitals often changes a share by 10 to 60% of itself, and typically moves a centre by 0.1 eV, or by 0.3 for an early metal's d and 0.7 for a metal's p."}, "notes": ["Our DFT code projects the states on free atoms' orbitals, made orthogonal by Löwdin's method, and our own script averages over energy, so counts and shares are approximate.", "A shell's centre is the mean energy of the middle 80% of its filled states, over all its element's atoms, and its marks are the means around their 10% and 90% points. Its count includes its share of the bonds, so a formally empty shell has one too.", "Energies are from the Fermi level, and states are counted down to −12 eV, or −17 for Ti 3d and Al 3p. A shell may have gaps between its marks, so its centre is a mean and needn't be a level. Weight in a distant band can pull a mark far out, and the centre too.", "Densities of states are of both spins, and are converged to about 5%, except beside narrow peaks and in dips. Those at the Fermi level are averaged over about 0.1 eV, so beside a steep edge they take in its tail.", "The rest of the states lies in shells that aren't named, such as most elements' outer s, or in no orbital, as between the atoms. Most metals' empty p shells aren't projected on, so their neighbours' counts and shares take in part of that weight.", "These states are calculated without spin–orbit coupling, which would split Au 5d.", "The remaining notes are on the crystal's structure and ground state.", "r²SCAN can give a metal moments that are too large, or that the real one lacks, and can choose the wrong order."], "structure": {"cell": {"a": 4.391, "c": 12.014}, "sites": [["Ti", "2b", 0, 0, 0.25], ["Au", "2a", 0, 0, 0], ["Au", "4f", "1/3", "2/3", 0.1339], ["Al", "4f", "1/3", "2/3", 0.5997]], "relaxed_in": "r²SCAN", "starting_structure": "a calculated one from the Alexandria database"}, "values": {"filled_shells": {"Ti 3d": {"electrons_per_atom": 2.9, "centre_eV": -1.56, "lower_mark_eV": -5.8, "upper_mark_eV": -0.2}, "Au 5d": {"electrons_per_atom": 9.6, "centre_eV": -5.69, "lower_mark_eV": -7.2, "upper_mark_eV": -3.8}, "Al 3p": {"electrons_per_atom": 2.5, "centre_eV": -4.19, "lower_mark_eV": -8.2, "upper_mark_eV": -0.7}}, "states_at_the_fermi_level_per_eV_per_atom": 0.47, "mean_states_per_eV_per_atom_in_ranges_from_the_fermi_level": {"−1.5 to 0 eV": 0.46, "−0.3 to 0 eV": 0.53, "0 to 0.3 eV": 0.41, "0 to 1.5 eV": 0.58}, "shares_at_the_fermi_level_percent": {"Ti 3d": 60, "Al 3p": 19, "Au 5d": 10, "the rest": 11}, "states_at_the_fermi_level_per_eV_per_atom_of_its_element": {"Ti 3d": 1.71, "Au 5d": 0.098, "Al 3p": 0.26}}, "ground_state": {"method": "r²SCAN", "program": "our DFT code", "energy_above_hull_meV_per_atom": 88, "magnetic_order": "antiferromagnetic"}, "notes_on_the_results": {"notes": ["Within 1.5 eV of the Fermi level the density of states, per eV and atom and averaged over about 0.1 eV, is highest (0.86) at +1.20 eV. Within 1.5 eV of the Fermi level it is lowest (0.33) at the lower end of that range."]}, "run_times": {"this_property": ["Our DFT code, r²SCAN single point with density of states (24 atoms, 120 k-points, 810-point k-mesh for the density of states, spin-polarised): 2.0 min on 16 vCPUs (AMD EPYC)."]}}